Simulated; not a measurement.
{"formula": "CsGe2VBr8", "space_group": "P-3", "property": "band gap", "method": {"name": "HSE06, without phonons or spin–orbit coupling", "program": "dft", "known_error": "In our tests on 44 magnetic insulators of 3d metals, HSE06 missed the measured gap, mostly an edge of absorption, by 0.7 eV on average, and was usually too wide."}, "notes": ["Whether the gap is direct is judged in the zone of the magnetic cell, which is twice as large as the crystal's primitive cell and folds its bands.", "HSE06 can hold up moments and open a false gap in a compound that is really a metal, as many with one d electron or a mixed valence are.", "The remaining notes are on the crystal's structure and ground state.", "r²SCAN+U+rVV10 can choose the wrong magnetic order, or give one to a crystal that really has none."], "caution": "The crystal's structure or ground state is in some doubt; see the notes after the results.", "values": {"band_gap_eV": 2.13, "gap_type": "indirect, but nearly direct", "least_direct_gap_eV": 2.15, "sizes_of_the_largest_moments_within_atomic_spheres_μB": {"V": 1.83}}, "structure": {"cell": {"a": 6.936, "c": 8.929}, "sites": [["Cs", "1a", 0, 0, 0], ["Ge", "2d", "1/3", "2/3", 0.3377], ["V", "1b", 0, 0, 0.5], ["Br", "2d", "1/3", "2/3", 0.0655], ["Br", "6g", 0.0689, 0.3291, 0.6637]], "relaxed_in": "r²SCAN+U+rVV10 (U = 1 eV on V)", "starting_structure": "a calculated one from the Alexandria database"}, "ground_state": {"method": "r²SCAN+U+rVV10", "program": "dft", "energy_above_hull_meV_per_atom": 54, "band_gap_eV": 1.17, "magnetic_order": "antiferromagnetic", "kind_of_order_is_decided_in_this_method": false}, "notes_on_the_results": {"notes": ["The remaining notes are on the crystal's structure and ground state.", "The magnetic order is undecided, since the lowest states are too close to rank with confidence.", "The gap depends on the order: in r²SCAN+U+rVV10 and on the same k-points, another state, with a net moment of 2.0 μB per formula unit, has a gap that is 0.06 eV narrower."]}, "run_times": {"this_property": ["HSE06 single point with band energies (24 atoms, 12 k-points, bands at 9 k-points, spin-polarised): 2.7 min on 32 vCPUs (Intel Xeon)."]}}